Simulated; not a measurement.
{"formula": "Cr2Ti3Nb(PO4)6", "space_group": "P1", "property": "Bader charges", "method": {"name": "r²SCAN+U (U = 1 eV on Cr and 1.4 eV on Ti), with Bader's analysis of the density", "program": "our DFT code", "known_error": "In our tests on over 100 crystals, our DFT code's and VASP's mean charges of an element differed by 0.01 e in the median, and by about 0.3 e at most, in perchlorates, where our DFT code's match a calculation with all the electrons."}, "notes": ["Sites are numbered by element in the order of the structure's list, and are given only where an element's atoms differ by 0.05 e or more.", "A Bader charge is not an oxidation state: in a salt it's usually smaller, and in an alloy it also counts how the atoms share the space.", "Our own script averages the atoms' charges, and gives any maximum of the density on a bond between two like atoms of a non-metal or metalloid to those atoms.", "The remaining notes are on the crystal's structure and ground state.", "In our tests on oxides, the gap in r²SCAN with a U missed measured ones by 0.5 eV on average, and was about as often too wide as too narrow.", "r²SCAN+U can choose the wrong magnetic order, or give one to a crystal that really has none.", "With a U, an order of the d orbitals can distort a crystal far more than it really does."], "caution": "The crystal's structure or ground state is in some doubt; see the notes after the results.", "values": {"mean_charges_e": {"Cr": 1.58, "Ti": 2.18, "Nb": 2.94, "P": 3.9, "O": -1.5}, "charges_of_unlike_sites_e": {"O1": -1.52, "O2": -1.53, "O3": -1.52, "O4": -1.52, "O5": -1.53, "O6": -1.53, "O7": -1.53, "O8": -1.52, "O9": -1.51, "O10": -1.47, "O11": -1.53, "O12": -1.41, "O13": -1.53, "O14": -1.45, "O15": -1.52, "O16": -1.51, "O17": -1.4, "O18": -1.52, "O19": -1.49, "O20": -1.52, "O21": -1.41, "O22": -1.53, "O23": -1.53, "O24": -1.53}, "mean_basin_volumes_Å3": {"Cr": 12.2, "Ti": 8.1, "Nb": 9.1, "P": 2.8, "O": 15.6}}, "structure": {"cell": {"a": 8.477, "b": 8.494, "c": 8.724, "alpha": 118.39, "beta": 91.78, "gamma": 118.54}, "sites": [["Cr", "1a", 0, 0, 0], ["Cr", "1a", 0.4984, 0.0053, 0.509], ["Ti", "1a", 0.1442, 0.7123, 0.8586], ["Ti", "1a", 0.3556, 0.2862, 0.6426], ["Ti", "1a", 0.8619, 0.2856, 0.1423], ["Nb", "1a", 0.646, 0.7093, 0.3548], ["P", "1a", 0.0518, 0.7917, 0.2478], ["P", "1a", 0.2551, 0.5136, 0.4646], ["P", "1a", 0.4501, 0.2036, 0.961], ["P", "1a", 0.5522, 0.7884, 0.0328], ["P", "1a", 0.7532, 0.4785, 0.5363], ["P", "1a", 0.956, 0.2035, 0.7486], ["O", "1a", 0.0083, 0.5714, 0.1792], ["O", "1a", 0.0518, 0.8313, 0.0933], ["O", "1a", 0.0988, 0.3441, 0.2753], ["O", "1a", 0.1056, 0.1733, 0.6762], ["O", "1a", 0.2026, 0.6363, 0.6206], ["O", "1a", 0.2422, 0.9646, 0.4089], ["O", "1a", 0.2558, 0.0399, 0.9535], ["O", "1a", 0.3311, 0.401, 0.5011], ["O", "1a", 0.3943, 0.8203, 0.0081], ["O", "1a", 0.4168, 0.6912, 0.4395], ["O", "1a", 0.4338, 0.1821, 0.777], ["O", "1a", 0.5026, 0.4307, 0.1236], ["O", "1a", 0.5093, 0.5723, 0.883], ["O", "1a", 0.5784, 0.8166, 0.2248], ["O", "1a", 0.5911, 0.3071, 0.5561], ["O", "1a", 0.6077, 0.1793, 0.0034], ["O", "1a", 0.6831, 0.5949, 0.486], ["O", "1a", 0.7483, 0.9655, 0.0531], ["O", "1a", 0.7562, 0.0226, 0.5861], ["O", "1a", 0.8125, 0.367, 0.3814], ["O", "1a", 0.8896, 0.807, 0.3205], ["O", "1a", 0.9093, 0.6606, 0.7232], ["O", "1a", 0.9428, 0.1655, 0.9059], ["O", "1a", 0.9866, 0.4167, 0.8071]], "relaxed_in": "r²SCAN+U (U = 1 eV on Cr and 1.4 eV on Ti)", "starting_structure": "a calculated one from the Materials Project"}, "ground_state": {"method": "r²SCAN+U", "program": "our DFT code", "energy_above_hull_meV_per_atom": 46, "magnetic_order": "antiferromagnetic", "kind_of_order_is_decided_in_this_method": false}, "notes_on_the_results": {"notes": ["The remaining notes are on the crystal's structure and ground state.", "The crystal's relaxation began in space group R3 with 36 atoms in the primitive cell, and didn't keep that symmetry.", "The magnetic order is undecided, since the lowest states are too close to rank with confidence.", "The gap depends on the order: in r²SCAN+U and on the same k-points, another state, with a net moment of 1.0 μB per formula unit, has a gap that is 0.06 eV wider."]}, "run_times": {"this_property": ["Our DFT code, r²SCAN+U single point with Bader charges (72 atoms, 72 k-points, spin-polarised): 6.7 min on 32 vCPUs (Intel Xeon)."]}}